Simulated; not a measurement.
{"formula": "Cs2Rb3SrBr6", "space_group": "C2/m", "property": "Bader charges", "method": {"name": "r²SCAN+rVV10, with Bader's analysis of the density", "program": "our DFT code", "known_error": "In our tests on over 100 crystals, our DFT code's and VASP's mean charges of an element differed by 0.01 e in the median, and by about 0.3 e at most, in perchlorates, where our DFT code's match a calculation with all the electrons."}, "notes": ["A Bader charge is not an oxidation state: in a salt it's usually smaller, and in an alloy it also counts how the atoms share the space.", "Our own script averages the atoms' charges, and gives any maximum of the density on a bond between two like atoms of a non-metal or metalloid to those atoms.", "Electrons between the atoms, as in an electride, count as an atom's unless the density has a maximum there."], "structure": {"cell": {"a": 8.702, "b": 14.905, "c": 8.462, "beta": 109.78}, "sites": [["Cs", "4g", 0, 0.1648, 0], ["Rb", "2c", 0, 0, 0.5], ["Rb", "4h", 0, 0.3279, 0.5], ["Sr", "2b", 0, 0.5, 0], ["Br", "4i", 0.2933, 0, 0.2365], ["Br", "8j", 0.2216, 0.3552, 0.2319]], "relaxed_in": "r²SCAN+rVV10", "starting_structure": "a calculated one from the Alexandria database"}, "values": {"mean_charges_e": {"Cs": 0.77, "Rb": 0.78, "Sr": 1.57, "Br": -0.91}, "mean_basin_volumes_Å3": {"Cs": 43.3, "Rb": 34.5, "Sr": 20.6, "Br": 50.9}}, "ground_state": {"method": "r²SCAN+rVV10", "program": "our DFT code", "energy_above_hull_meV_per_atom": 82, "magnetic_order": "none"}, "notes_on_the_results": {"notes": ["The remaining notes are on the crystal's structure and ground state.", "The ground state's Fermi level lies about 1.0 eV above a gap of about 4.6 eV, with 1 electron between them for every 12 atoms."]}, "run_times": {"this_property": ["Our DFT code, r²SCAN+rVV10 single point with Bader charges (12 atoms, 192 k-points): 15 s on 16 vCPUs (Intel Xeon)."]}}